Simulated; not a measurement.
{"formula": "ZnFeP2O7", "space_group": "P-1", "property": "band gap", "method": {"name": "HSE06, without phonons or spin–orbit coupling", "program": "dft", "known_error": "In our tests on 44 magnetic insulators of 3d metals, HSE06 missed the measured gap, mostly an edge of absorption, by 0.7 eV on average, and was usually too wide."}, "notes": ["Whether the gap is direct is judged in the zone of the magnetic cell, which is twice as large as the crystal's primitive cell and folds its bands.", "Excitations within a partly filled d shell can absorb light far below this gap.", "The remaining notes are on the crystal's structure and ground state.", "r²SCAN+U can choose the wrong magnetic order, or give one to a crystal that really has none."], "caution": "The crystal's structure or ground state is in some doubt; see the notes after the results.", "values": {"band_gap_eV": 3.91, "gap_type": "direct", "least_direct_gap_eV": 3.91, "sizes_of_the_largest_moments_within_atomic_spheres_μB": {"Fe": 3.37}}, "structure": {"cell": {"a": 6.124, "b": 6.726, "c": 7.044, "alpha": 77.05, "beta": 64.69, "gamma": 79.52}, "sites": [["Zn", "2i", 0.192, 0.1667, 0.3827], ["Fe", "2i", 0.4102, 0.306, 0.695], ["P", "2i", 0.1443, 0.6333, 0.1944], ["P", "2i", 0.2667, 0.8194, 0.7432], ["O", "2i", 0.0912, 0.9295, 0.6426], ["O", "2i", 0.1121, 0.3349, 0.6295], ["O", "2i", 0.0965, 0.7544, 0.9869], ["O", "2i", 0.22, 0.4125, 0.1636], ["O", "2i", 0.3222, 0.7445, 0.2158], ["O", "2i", 0.4005, 0.6292, 0.6464], ["O", "2i", 0.4481, 0.9595, 0.7254]], "relaxed_in": "r²SCAN+U (U = 2.5 eV on Fe)", "starting_structure": "a calculated one from the Materials Project"}, "ground_state": {"method": "r²SCAN+U", "program": "dft", "energy_above_hull_meV_per_atom": 20, "band_gap_eV": 3.25, "magnetic_order": "antiferromagnetic"}, "notes_on_the_results": {"notes": ["The remaining notes are on the crystal's structure and ground state.", "Another structure of this formula, one from the Materials Project in space group P2_1/c, lies 18 meV per atom below the crystal."]}, "run_times": {"this_property": ["HSE06 single point with band energies (44 atoms, 12 k-points, bands at 6 k-points, spin-polarised): 2.6 min on 16 vCPUs (AMD EPYC)."]}}